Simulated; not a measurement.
{"formula": "K2CrCl4", "space_group": "P4/mmm", "property": "refractive index and optical absorption", "method": {"name": "r²SCAN+U+rVV10 by independent particles, moved to HSE06's gap, without excitons, local fields, phonons or spin–orbit coupling", "program": "dft", "known_error": "We have no test on magnets, and in our tests on 54 other crystals with direct gaps over 1.2 eV, it missed the refractive index measured below the gap by 3% on average."}, "notes": ["In a magnet one shift for all transitions is crude, and those within an ion's own shell, which colour many such crystals, are missing.", "The onsets share the error of HSE06's gap. In our tests on 44 magnetic insulators of 3d metals, HSE06 missed the measured gap, mostly an edge of absorption, by 0.7 eV on average, and was usually too wide.", "The remaining notes are on the crystal's structure and ground state.", "In our tests on five chlorides and bromides, the gap in r²SCAN with a U was up to 1.5 eV too narrow.", "r²SCAN+U+rVV10 can choose the wrong magnetic order, or give one to a crystal that really has none."], "structure": {"cell": {"a": 7.145, "c": 3.955}, "sites": [["K", "2e", 0, 0.5, 0.5], ["Cr", "1a", 0, 0, 0], ["Cl", "4j", 0.2327, 0.2327, 0]], "relaxed_in": "r²SCAN+U+rVV10 (U = 1 eV on Cr)", "starting_structure": "a calculated one, made by putting other elements into a structure from the Materials Project or the Crystallography Open Database and relaxing it with the learned potential PET-OMat"}, "values": {"refractive_index_at_long_wavelengths": 1.61, "electronic_permittivity": 2.6, "refractive_index_at_589_nm": 1.63, "refractive_index_at_589_nm_by_polarisation": {"across c": 1.65, "along c": 1.6}, "birefringence_at_long_wavelengths": 0.053, "birefringence_at_589_nm": 0.055, "abbe_number": 41, "onset_of_direct_absorption_at_1_per_μm_eV": 5.46, "onset_above_band_gap_eV": 0.72, "onset_of_direct_absorption_at_10_per_μm_eV": 5.5, "direct_absorption_at_589_nm_per_μm": 0, "efficiency_of_an_ideal_solar_cell_0.5_μm_thick_by_direct_absorption_percent": 0.0}, "ground_state": {"method": "r²SCAN+U+rVV10", "program": "dft", "energy_above_hull_meV_per_atom": 30, "magnetic_order": "antiferromagnetic"}, "notes_on_the_results": {"notes": ["Every transition is moved up by 1.57 eV, which makes the least direct gap 4.74 eV, as in HSE06. That is also its band gap.", "The transition across r²SCAN+U+rVV10's least direct gap is forbidden or nearly so: its Kane energy 2|p|²/m is under 0.01 eV. The first transition at that point whose mean Kane energy is 1 eV or more lies 2.68 eV higher.", "Direct absorption that is under 1 per μm, but can still matter in a thick piece, begins at the least direct gap of 4.74 eV.", "Some polarisation reaches 1 per μm at 5.46 eV, and at 5.63 eV all of them do, a spread of 0.18 eV. By axis, it is first reached at 5.46 eV across c and 5.63 eV along c.", "Up to 12 eV, the mean ε₂, smoothed by 0.1 eV, has 5 peaks, of which the lowest in energy and the most prominent are 1.4 at 5.7 eV, 1.9 at 8.2 eV, 2.5 at 9.5 eV and 3.3 at 11.4 eV.", "The remaining notes are on the crystal's structure and ground state.", "Another structure of this formula, one built by analogy with a form of Rb₂CrCl₄, in space group Cmce, lies 19 meV per atom below the crystal."]}, "run_times": {"this_property": ["HSE06 single point with band energies (14 atoms, 3×3×3 k-mesh, bands at 4 k-points, spin-polarised): 34 s on 16 vCPUs (Intel Xeon).", "r²SCAN+U+rVV10 single point with independent-particle optics (14 atoms, 96 k-points, 48-point k-mesh for the optics, 142 bands, k·p interpolation between the k-points, spin-polarised): 39 s on 16 vCPUs (Intel Xeon).", "r²SCAN+U+rVV10 single point with independent-particle optics (14 atoms, 96 k-points, 1 k-point for the optics, 41 empty bands, spin-polarised): 26 s on 16 vCPUs (Intel Xeon).", "Together these used 26 vCPU-minutes."]}}